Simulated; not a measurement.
{"formula": "C14H14MnN2O5S2", "space_group": "C2/c", "property": "magnetic ground state among collinear orders", "method": {"name": "r²SCAN+rVV10", "program": "dft", "known_error": "On insulators without a U in our tests, it told rightly whether a magnet has a net moment or is an antiferromagnet in 124 of 135, missed measured ordered moments by 0.4 μB on average, and gave an order to 9 of 22 that really have none. Its competing phases and elements may have used any of our builds. Put on one zero, their energies agreed within 0.13 meV per atom in nine of ten, but about one magnetic run in fifty ended in another state."}, "notes": ["The moments are spins alone, and a site's is that within a sphere whose radius is about 0.4 of its atom's shortest bond.", "Without a U, the gap in r²SCAN+rVV10 of a compound with moments on an open d shell can be several times too narrow."], "caution": "Some of these results are doubtful; see the notes after them.", "values": {"magnetic_order": "ferromagnetic", "kind_of_order_is_decided_in_this_method": false, "net_moment_μB_per_formula_unit": 5.0, "magnetisation_T": 0.15, "site_moments_μB": {"Mn": 4.26}, "list_of_orders": [{"order": "spins opposed in none of the Mn–Mn pairs at 6.31 Å, none at 7.73 Å and all at 8.45 Å", "energy_meV_per_magnetic_atom": 0.0}, {"order": "spins opposed in none of the Mn–Mn pairs at 6.31 Å, half at 7.73 Å and all at 8.45 Å", "energy_meV_per_magnetic_atom": 0.0}, {"order": "spins opposed in none of the Mn–Mn pairs at 6.31 Å, all at 7.73 Å and all at 8.45 Å", "energy_meV_per_magnetic_atom": 0.0}, {"order": "parallel spins", "energy_meV_per_magnetic_atom": 0}, {"order": "spins opposed in all of the Mn–Mn pairs at 6.31 Å, none at 7.73 Å and half at 8.45 Å", "energy_meV_per_magnetic_atom": 0.1}]}, "structure": {"cell": {"a": 15.68, "b": 6.307, "c": 15.436, "beta": 93.2}, "sites": [["N", "8f", 0.1342, 0.0135, 0.3078], ["H", "8f", 0.0159, 0.4724, 0.2039], ["H", "8f", 0.0323, 0.2094, 0.4733], ["H", "8f", 0.1365, 0.1146, 0.4982], ["H", "8f", 0.1277, 0.305, 0.837], ["H", "8f", 0.1547, 0.3298, 0.2838], ["H", "8f", 0.2086, 0.1482, 0.6321], ["H", "8f", 0.2341, 0.1844, 0.077], ["Mn", "4e", 0, 0.0274, 0.25], ["C", "8f", 0.0557, 0.1322, 0.6066], ["C", "8f", 0.0862, 0.2162, 0.5216], ["C", "8f", 0.1666, 0.8365, 0.3452], ["C", "8f", 0.1813, 0.1902, 0.3162], ["C", "8f", 0.2098, 0.4808, 0.5935], ["C", "8f", 0.2433, 0.1686, 0.8936], ["C", "8f", 0.2417, 0.2986, 0.6358], ["O", "4e", 0, 0.3764, 0.25], ["O", "8f", 0.0277, 0.257, 0.662], ["O", "8f", 0.0582, 0.0654, 0.1181], ["S", "8f", 0.1184, 0.4888, 0.5244]], "relaxed_in": "r²SCAN+rVV10", "starting_structure": "a measured one from the Crystallography Open Database"}, "ground_state": {"method": "r²SCAN+rVV10", "program": "dft", "energy_above_hull_meV_per_atom": 196}, "notes_on_the_results": {"notes": ["By their coarse meshes of k-points, the list's energies can be several meV off.", "The lowest orders that were compared lie within 1 meV per magnetic atom of each other, so in this method the crystal would order only below about 10 K, if at all, unless other pairs of spins couple more strongly.", "The magnetic order is undecided, since the lowest states are too close to rank with confidence. One of them has opposed spins and no net moment, and the values are for another.", "This is the lowest state found from nine collinear starts. The list's distances and energies, per Mn, are from rougher runs with fewer k-points, on the structure relaxed from parallel spins. The gap depends on the order: in r²SCAN+rVV10 and on the same k-points, another state, with opposed spins and no net moment, has a gap that is 0.06 eV wider. The list leaves out further states, from 0.0 up."]}}